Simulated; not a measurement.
{"formula": "Pt9In2Ga", "space_group": "P4/mmm", "property": "relaxed structure and formation energy", "method": {"name": "r²SCAN", "program": "our DFT code", "known_error": "On alloys and other crystals with few anions or none in our tests, it missed measured formation enthalpies by 0.05 eV per atom and volumes by 1.5% on average. Its competing phases and elements may have used any of our builds. Put on one zero, their energies agreed within 0.13 meV per atom in nine of ten, but about one magnetic run in fifty ended in another state."}, "notes": ["A learned potential took the relaxation's first steps, and DFT finished it. No distortion of lower symmetry was looked for, except any that an order of spins or orbitals brings, so the crystal may be unstable against one.", "The values with spin–orbit coupling rest on a further run, with no atom moved. All the others leave it out. In our tests on six compounds, our DFT code and VASP differed by 0.01 eV per atom on average in the coupling's effect on the formation energy.", "The hull is built from a list of measured and predicted phases of these elements, in the same method. Most of those were relaxed by a learned potential and then loosely by DFT, which in a few left the potential's cell as it was.", "In our tests the cohesive energies of 22 transition metals missed by 0.4 eV per atom on average, and a compound carries its elements' errors in proportion.", "The states at the Fermi level are averaged over about 0.1 eV.", "A label such as Pt1 counts that element's sites, in the structure's order.", "The formation energy is relative to fcc Pt, tetragonal In and α-Ga.", "Our list of phases has no other structure of this formula, so none was compared."], "values": {"formation_energy_eV_per_atom": -0.439, "energy_above_hull_meV_per_atom": 10, "cohesive_energy_eV_per_atom": 5.34, "band_gap_eV": 0.0, "states_at_fermi_level_per_eV_per_atom": 0.73, "unenhanced_sommerfeld_coefficient_mJ_per_K2_per_mol_of_atoms": 1.72, "density_g_per_cm3": 18.04, "volume_Å3_per_atom": 15.76, "magnetic_order": "none", "formation_energy_with_spin_orbit_eV_per_atom": -0.407, "band_gap_with_spin_orbit_eV": 0.0, "states_at_fermi_level_with_spin_orbit_per_eV_per_atom": 0.65, "dimensions_of_bonding": 3, "is_polar": false, "nearest_neighbours_Å": {"Pt–Ga": 2.74, "Pt–Pt": 2.74, "Pt–In": 2.82}, "neighbours": {"Pt1": "8 Pt at 2.74 Å and 4 Ga at 2.82 Å [cuboctahedron]", "Pt2": "8 Pt (4 at 2.82 and 4 at 2.85 Å) and 4 In at 2.84 Å [cuboctahedron]", "Pt3": "4 In at 2.82 Å and 8 Pt at 2.85 Å [cuboctahedron]", "Pt4": "8 Pt (2 at 2.74, 4 at 2.82 and 2 at 2.85 Å), 2 Ga at 2.74 Å and 2 In at 2.86 Å [cuboctahedron]", "In": "12 Pt (4 at 2.82, 4 at 2.84 and 4 at 2.86 Å) [cuboctahedron]", "Ga": "12 Pt (8 at 2.74 and 4 at 2.82 Å) [cuboctahedron]"}, "shortest_distances_of_other_pairs_Å": {"In–Ga": 3.94, "In–In": 3.98, "Ga–Ga": 3.98}, "lowest_mixture_of_other_formulas": [{"formula": "Pt3In", "space_group": "Pm-3m", "share_of_atoms": 0.667, "formation_energy_eV_per_atom": -0.433, "structure_is_from": "the Materials Project"}, {"formula": "Pt3Ga", "space_group": "P4/mbm", "share_of_atoms": 0.333, "formation_energy_eV_per_atom": -0.48, "structure_is_from": "the Materials Project"}], "energy_above_that_mixture_meV_per_atom": 10}, "structure": {"cell": {"a": 3.981, "c": 11.931}, "sites": [["Pt", "1a", 0, 0, 0], ["Pt", "2e", 0, 0.5, 0.5], ["Pt", "2g", 0, 0, 0.3289], ["Pt", "4i", 0, 0.5, 0.1583], ["In", "2h", 0.5, 0.5, 0.3304], ["Ga", "1c", 0.5, 0.5, 0]], "relaxed_in": "r²SCAN", "before_relaxation": {"source": "a calculated one from the Alexandria database", "space_group": "P4/mmm", "cell": {"a": 4.018, "c": 12.036}, "sites": [["Pt", "1a", 0, 0, 0], ["Pt", "2e", 0, 0.5, 0.5], ["Pt", "2g", 0, 0, 0.3289], ["Pt", "4i", 0, 0.5, 0.1583], ["In", "2h", 0.5, 0.5, 0.3304], ["Ga", "1c", 0.5, 0.5, 0]]}}, "notes_on_the_results": {"notes": ["The relaxed crystal is itself among the listed phases, one from Alexandria.", "No lower state came from starting with parallel or opposed spins."]}, "run_times": {"relaxation_and_ground_state": ["The learned potential PET-MAD, first guess at the structure, which DFT may not use (12 atoms): 14 s on 4 vCPUs (AMD EPYC).", "Our DFT code, r²SCAN single point, 12 runs (12 atoms): from 11 s (243 k-points, light settings) to 23 s (243 k-points, spin-polarised, light settings) on 4 vCPUs (AMD EPYC), summing to 3.8 min.", "Our DFT code, r²SCAN single point, 2 runs (12 atoms, 243 k-points, spin-polarised, light settings): 10 to 16 s each on 16 vCPUs (AMD EPYC).", "Our DFT code, r²SCAN relaxation (12 atoms, 196 k-points, 4 steps): 9 s on 16 vCPUs (AMD EPYC).", "Our DFT code, r²SCAN single point with band energies (12 atoms, 256 k-points, bands at 126 k-points): 10 s on 16 vCPUs (AMD EPYC).", "Our DFT code, r²SCAN single point with density of states (12 atoms, 150 k-points, 1,200-point k-mesh for the density of states): 12 s on 16 vCPUs (AMD EPYC).", "Our DFT code, r²SCAN+SOC single point with density of states (12 atoms, 150 k-points, 1,200-point k-mesh for the density of states): 35 s on 16 vCPUs (AMD EPYC).", "Together these used 41 vCPU-minutes."]}}